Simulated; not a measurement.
{"formula": "BaPt4Ge4", "space_group": "I4/m", "property": "relaxed structure and formation energy", "method": {"name": "r²SCAN", "program": "our DFT code", "known_error": "On alloys and other crystals with few anions or none in our tests, it missed measured formation enthalpies by 0.05 eV per atom and volumes by 1.5% on average. Its competing phases and elements may have used one too. Put on one zero, their energies agreed within 0.13 meV per atom in nine of ten, but about one magnetic run in fifty ended in another state."}, "notes": ["The values with spin–orbit coupling rest on a further run, with no atom moved. All the others leave it out. In our tests on six compounds, our DFT code and VASP differed by 0.01 eV per atom on average in the coupling's effect on the formation energy.", "The hull is built from a list of measured and predicted phases of these elements, in the same method. Most of those were relaxed by a learned potential and then loosely by DFT, which in a few left the potential's cell as it was.", "In our tests the cohesive energies of 22 transition metals missed by 0.4 eV per atom on average, and a compound carries its elements' errors in proportion.", "The states at the Fermi level are averaged over about 0.1 eV.", "The formation energy is relative to bcc Ba, fcc Pt and diamond Ge.", "Our list of phases has no other structure of this formula, so none was compared."], "values": {"formation_energy_eV_per_atom": -0.658, "energy_above_hull_meV_per_atom": 23, "cohesive_energy_eV_per_atom": 5.13, "band_gap_eV": 0.0, "states_at_fermi_level_per_eV_per_atom": 0.29, "unenhanced_sommerfeld_coefficient_mJ_per_K2_per_mol_of_atoms": 0.69, "density_g_per_cm3": 11.02, "volume_Å3_per_atom": 20.22, "magnetic_order": "none", "formation_energy_with_spin_orbit_eV_per_atom": -0.626, "band_gap_with_spin_orbit_eV": 0.0, "states_at_fermi_level_with_spin_orbit_per_eV_per_atom": 0.28, "dimensions_of_bonding": 3, "is_polar": false, "nearest_neighbours_Å": {"Pt–Ge": 2.47, "Ba–Pt": 3.39}, "neighbours": {"Ba": "12 Pt (4 at 3.39 and 8 at 3.87 Å) and 4 Ge at 3.55 Å [8 more Ge at 4.16 Å]", "Pt": "5 Ge at 2.47 to 2.80 Å, 2 Pt at 3.03 Å and 3 Ba (1 at 3.39 and 2 at 3.87 Å)", "Ge": "5 Pt at 2.47 to 2.80 Å, 5 Ge (1 at 2.98 and 4 at 3.18 Å) and 1 Ba at 3.55 Å [2 more Ba at 4.16 Å]"}, "lowest_mixture_of_other_formulas": [{"formula": "BaPt2Ge2", "space_group": "C2/c", "share_of_atoms": 0.556, "formation_energy_eV_per_atom": -0.85, "structure_is_from": "OQMD"}, {"formula": "PtGe", "space_group": "Pnma", "share_of_atoms": 0.444, "formation_energy_eV_per_atom": -0.471, "structure_is_from": "the Materials Project"}], "energy_above_that_mixture_meV_per_atom": 23}, "structure": {"cell": {"a": 8.743, "c": 4.762}, "sites": [["Ba", "2a", 0, 0, 0], ["Pt", "8h", 0.1899, 0.3385, 0], ["Ge", "8h", 0.127, 0.614, 0]], "relaxed_in": "r²SCAN", "before_relaxation": {"source": "a calculated one, made by putting other elements into a structure from the Materials Project or the Crystallography Open Database and relaxing it with the learned potential PET-OMat", "space_group": "I4", "cell": {"a": 8.782, "c": 4.836}, "sites": [["Ba", "2a", 0, 0, 0], ["Pt", "8c", 0.1654, 0.314, 0.5491], ["Ge", "8c", 0.1148, 0.6249, 0.5488]]}}, "notes_on_the_results": {"notes": ["DFT reaches this structure both by itself and after a learned potential has taken the relaxation's first steps. No distortion of lower symmetry was looked for, except any that an order of spins or orbitals brings, so the crystal may be unstable against one.", "The crystal's relaxation began in space group I4 with 9 atoms in the primitive cell, and ended within 0.03 Å of the higher symmetry of space group I4/m.", "No lower state came from starting with parallel spins.", "It has no gap, as the valence and conduction bands overlap, by at least 0.65 eV.", "With spin–orbit coupling it has no gap, as the valence and conduction bands overlap by at least 0.56 eV. Without it there is none, as they overlap by at least 0.65 eV. The two overlaps come from different k-points, so a change in them needn't all be the coupling's."]}, "run_times": {"relaxation_and_ground_state": ["Our DFT code, r²SCAN single point, 5 runs (9 atoms): from 13 s (160 k-points, light settings) to 18 s (160 k-points, spin-polarised, light settings) on 4 vCPUs (AMD EPYC), summing to 80 s.", "Our DFT code, r²SCAN relaxation, 3 runs (9 atoms): from 9 s (256 k-points, 2 steps) to 18 s (648 k-points, 4 steps) on 16 vCPUs (AMD EPYC), summing to 42 s.", "Our DFT code, r²SCAN relaxation (9 atoms, 81 k-points, 5 steps): 14 s on 4 vCPUs (AMD EPYC).", "Our DFT code, r²SCAN single point with band energies, 2 runs (9 atoms, 256 k-points): 23 s (bands at 193 k-points) and 37 s (bands at 588 k-points) on 16 vCPUs (AMD EPYC).", "Our DFT code, r²SCAN single point with band energies (9 atoms, 256 k-points, bands at 28 k-points): 19 s on 4 vCPUs (AMD EPYC).", "Our DFT code, r²SCAN single point with density of states (9 atoms, 192 k-points, 1,536-point k-mesh for the density of states): 17 s on 16 vCPUs (AMD EPYC).", "Our DFT code, r²SCAN+SOC single point with density of states (9 atoms, 192 k-points, 1,536-point k-mesh for the density of states): 78 s on 16 vCPUs (AMD EPYC).", "Our DFT code, r²SCAN+SOC single point with band energies (9 atoms, 192 k-points, bands at 12 k-points): 22 s on 16 vCPUs (AMD EPYC).", "Together these used 66 vCPU-minutes."]}}